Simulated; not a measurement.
{"material": "amorphous P₀.₈Dy₀.₂O₁.₆₇N₀.₄₂ on GaN", "family": "amorphous insulators on GaN and silicon carbide", "design": {"channel": "GaN", "host": "P", "guest": "Dy", "share": 0.2, "nitrogen": 0.2}, "what": "one cell of amorphous P₀.₈Dy₀.₂O₁.₆₇N₀.₄₂", "formula": "Dy7N15O58P28", "method": "Quenched from the melt with the learned potential PET-MAD, which also gave the vibrations, and relaxed with its cell in r²SCAN (our DFT code). The gap with vibrations is from one snapshot, so its difference from the gap at rest is noisy. A gap is at Γ. It passes over one filled level for every 20 anions, and up to as many empty ones that are spread over fewer than ten atoms. The optical permittivity is from r²SCAN in VASP.", "check_against_measurements": {"summary": "Barriers for holes were compared with 18 photoemission values from three groups, mostly of simple oxides on GaN. A change of insulator within one group's values was 0.63 eV off, against 1.03 eV for predicting no change, but among the metal oxides alone it was hardly better than predicting no change. Barriers for electrons failed the same check (1.6 eV off, no better than no change), and oxynitrides, the interface's own dipole and the other properties are unchecked.", "properties": {"barrier for holes": {"bar": "missed, with an error in a change of 0.63 eV, where 0.5 was allowed and predicting no change gives 1.03", "least_change_taken_as_resolved": "0.65 eV"}}, "failed": {"barrier for electrons": "an error in a change of 1.63 eV, against a bar of 0.50 and 1.60 for predicting no change"}}, "known_limit": "Against 12 measured cases on GaN and SiC, ten of this method's conduction edges were within about 0.8 eV, as often high as low. MgO's was about 3 eV too low, and that of an oxide of Al and Ti 1.5 eV too high. So a change in the barrier for electrons between insulators was no better than predicting none. Where our DFT code holds a lanthanide's 4f shell in the core, it uses pslibrary's PAW files with an added f projector. That projector was set by agreement with VASP, so a repeat in VASP isn't wholly independent.", "caveats": ["The learned potential treated Dy as Y. DFT has Dy with its 4f shell in the core, so the edges leave out any 4f levels.", "By our own rule, a cell is partly crystallised if its cations' strongest Bragg peak is over half a perfect crystal's. Glassy ones have 0.15 to 0.4 of it, and some lie between.", "The hybrid's gaps of these glasses can miss those of real films by about 2 eV either way. Silica's is 9.9 eV against a measured 8.9 (Afanas'ev and Stesmans, 2000), and MgO's barriers on GaN are 2.3 eV for holes and 0.1 for electrons, against a measured 1.2 and 2.8 (Supardan and colleagues, 2019)."], "quench_ps": 14.4, "partly_crystallised": false, "density_g_cm3": 3.32, "optical_permittivity_zz": 2.555, "gap_ev": {"r2scan": 5.302, "hse06": 6.304, "dielectric_dependent_pbe0": 8.399, "dielectric_dependent_pbe0_with_vibrations": 8.04}, "cations": {"Dy": {"anions_around": 6.286, "median_bond_angstrom": 2.271}, "P": {"anions_around": 4.0, "median_bond_angstrom": 1.571}}, "largest_force_left_ev_angstrom": 0.038, "structure_from_learned_potential": {"lattice_angstrom": [[11.683, 0.0, 0.0], [0.0, 11.683, 0.0], [0.0, 0.0, 11.683]], "sites_fractional": [["O", 0.2414, 0.3815, 0.5433], ["Dy", 0.5528, 0.5958, 0.6669], ["O", 0.729, 0.3221, 0.3972], ["O", 0.4632, 0.4136, 0.1444], ["P", 0.4008, 0.3565, 0.0502], ["Dy", 0.2218, 0.2936, 0.3693], ["O", 0.5053, 0.2092, 0.7747], ["O", 0.4012, 0.2464, 0.3716], ["P", 0.4225, 0.9657, 0.0264], ["O", 0.4295, 0.0582, 0.475], ["O", 0.6526, 0.5146, 0.3272], ["O", 0.0274, 0.3678, 0.3611], ["P", 0.8173, 0.9052, 0.6864], ["O", 0.1128, 0.2255, 0.775], ["O", 0.834, 0.071, 0.0674], ["O", 0.678, 0.4655, 0.0847], ["P", 0.3401, 0.6229, 0.3308], ["P", 0.2641, 0.1428, 0.0758], ["N", 0.0542, 0.8075, 0.7614], ["N", 0.6936, 0.9497, 0.7066], ["O", 0.561, 0.4202, 0.7604], ["O", 0.0243, 0.5826, 0.3706], ["O", 0.0066, 0.459, 0.551], ["O", 0.4583, 0.0671, 0.9242], ["O", 0.3697, 0.2298, 0.0906], ["P", 0.1831, 0.1227, 0.8236], ["P", 0.9559, 0.7172, 0.7678], ["O", 0.7794, 0.2802, 0.0723], ["N", 0.0525, 0.7763, 0.4613], ["O", 0.8845, 0.4513, 0.1623], ["N", 0.0483, 0.991, 0.4161], ["O", 0.294, 0.4135, 0.0086], ["O", 0.8276, 0.4503, 0.9471], ["P", 0.0437, 0.141, 0.1602], ["P", 0.7091, 0.4543, 0.4244], ["P", 0.8612, 0.1911, 0.0179], ["O", 0.1819, 0.1553, 0.4826], ["N", 0.9321, 0.622, 0.8563], ["O", 0.9182, 0.899, 0.9569], ["O", 0.5374, 0.107, 0.2903], ["P", 0.4298, 0.0966, 0.8], ["O", 0.8266, 0.8703, 0.5539], ["P", 0.0775, 0.0852, 0.515], ["O", 0.4882, 0.001, 0.7263], ["O", 0.4885, 0.3356, 0.9464], ["N", 0.5317, 0.9854, 0.101], ["O", 0.7687, 0.1134, 0.4253], ["O", 0.8363, 0.7794, 0.7428], ["P", 0.7248, 0.7895, 0.4894], ["Dy", 0.1834, 0.3838, 0.8591], ["O", 0.0408, 0.4556, 0.9481], ["O", 0.5795, 0.2039, 0.4831], ["P", 0.5613, 0.9765, 0.231], ["P", 0.4751, 0.34, 0.8094], ["N", 0.4025, 0.8462, 0.9643], ["O", 0.9021, 0.8957, 0.1771], ["P", 0.7147, 0.2131, 0.4815], ["P", 0.1176, 0.669, 0.4224], ["O", 0.9798, 0.6408, 0.6449], ["P", 0.0753, 0.5527, 0.6242], ["N", 0.3146, 0.4967, 0.3818], ["O", 0.3532, 0.3628, 0.7803], ["P", 0.047, 0.9422, 0.738], ["P", 0.5765, 0.8944, 0.7361], ["O", 0.628, 0.8737, 0.4751], ["N", 0.1738, 0.1836, 0.1739], ["N", 0.1108, 0.9717, 0.6092], ["P", 0.9233, 0.9561, 0.0667], ["P", 0.4808, 0.1501, 0.4028], ["O", 0.9293, 0.4093, 0.7699], ["O", 0.5662, 0.7083, 0.0323], ["Dy", 0.5622, 0.5773, 0.1678], ["O", 0.386, 0.5402, 0.596], ["O", 0.248, 0.8781, 0.4642], ["O", 0.6871, 0.9625, 0.2504], ["P", 0.1212, 0.893, 0.4841], ["Dy", 0.9077, 0.222, 0.7155], ["O", 0.2085, 0.1829, 0.9528], ["Dy", 0.4382, 0.8716, 0.4738], ["P", 0.9738, 0.4668, 0.4181], ["P", 0.9378, 0.4878, 0.8757], ["O", 0.7557, 0.2429, 0.5996], ["O", 0.8446, 0.4926, 0.4202], ["N", 0.175, 0.5968, 0.5322], ["O", 0.9678, 0.1389, 0.2609], ["P", 0.5014, 0.7584, 0.9305], ["O", 0.1375, 0.5092, 0.7246], ["N", 0.3045, 0.1138, 0.7643], ["P", 0.2927, 0.4971, 0.5183], ["N", 0.3036, 0.0176, 0.0738], ["N", 0.915, 0.9917, 0.7212], ["O", 0.3829, 0.6257, 0.2109], ["O", 0.5144, 0.8071, 0.6613], ["Dy", 0.8508, 0.959, 0.3434], ["O", 0.6583, 0.4699, 0.5397], ["O", 0.855, 0.1939, 0.8913], ["O", 0.4096, 0.692, 0.4148], ["O", 0.9854, 0.2231, 0.0613], ["O", 0.5913, 0.8456, 0.86], ["O", 0.0437, 0.0251, 0.0886], ["O", 0.6944, 0.6903, 0.5673], ["P", 0.798, 0.4222, 0.0771], ["O", 0.789, 0.7688, 0.3799], ["O", 0.4809, 0.8973, 0.2953], ["O", 0.9833, 0.1619, 0.5576], ["O", 0.4803, 0.6649, 0.8412], ["O", 0.2099, 0.6805, 0.3273], ["N", 0.1095, 0.0138, 0.8349]]}, "structure_after_r2scan": {"lattice_angstrom": [[11.504, 0.213, -0.534], [0.213, 11.421, -0.125], [-0.534, -0.125, 11.992]], "sites_fractional": [["O", 0.2279, 0.3808, 0.5459], ["Dy", 0.5553, 0.5732, 0.6637], ["O", 0.723, 0.3044, 0.4024], ["O", 0.5305, 0.3907, 0.1288], ["P", 0.4495, 0.3448, 0.0364], ["Dy", 0.1986, 0.2806, 0.3763], ["O", 0.5097, 0.1832, 0.7643], ["O", 0.387, 0.236, 0.3662], ["P", 0.4207, 0.9511, 0.0042], ["O", 0.4217, 0.0421, 0.4605], ["O", 0.6227, 0.4973, 0.3332], ["O", 0.0086, 0.3629, 0.3943], ["P", 0.8034, 0.9045, 0.6887], ["O", 0.1309, 0.2754, 0.762], ["O", 0.8397, 0.1109, 0.0888], ["O", 0.7304, 0.5289, 0.1264], ["P", 0.3174, 0.5993, 0.3227], ["P", 0.285, 0.1531, 0.0501], ["N", 0.06, 0.8405, 0.7915], ["N", 0.6742, 0.9372, 0.7058], ["O", 0.5783, 0.3931, 0.7525], ["O", 0.9961, 0.5815, 0.3745], ["O", 0.9917, 0.4878, 0.5656], ["O", 0.4771, 0.0465, 0.9136], ["O", 0.4043, 0.2221, 0.0695], ["P", 0.1833, 0.1598, 0.8109], ["P", 0.9732, 0.738, 0.7812], ["O", 0.8009, 0.3273, 0.0768], ["N", 0.031, 0.7857, 0.4408], ["O", 0.9488, 0.4737, 0.1624], ["N", 0.0295, 0.0053, 0.4233], ["O", 0.3492, 0.4265, 0.0008], ["O", 0.8447, 0.5022, 0.9639], ["P", 0.0801, 0.1636, 0.156], ["P", 0.6909, 0.4382, 0.4282], ["P", 0.8691, 0.223, 0.026], ["O", 0.1791, 0.1536, 0.5039], ["N", 0.973, 0.6366, 0.8621], ["O", 0.9046, 0.9282, 0.977], ["O", 0.5186, 0.0861, 0.2835], ["P", 0.4287, 0.0792, 0.7941], ["O", 0.8137, 0.8569, 0.5631], ["P", 0.0679, 0.096, 0.5265], ["O", 0.4625, 0.9716, 0.7193], ["O", 0.5251, 0.3121, 0.9341], ["N", 0.5209, 0.9548, 0.1002], ["O", 0.7712, 0.0913, 0.4292], ["O", 0.8422, 0.787, 0.7557], ["P", 0.7186, 0.7624, 0.5004], ["Dy", 0.213, 0.4219, 0.862], ["O", 0.0561, 0.4468, 0.9454], ["O", 0.5768, 0.183, 0.4745], ["P", 0.5431, 0.9506, 0.2307], ["P", 0.4927, 0.3197, 0.8011], ["N", 0.3946, 0.8339, 0.9348], ["O", 0.8972, 0.925, 0.192], ["P", 0.714, 0.1935, 0.4834], ["P", 0.0976, 0.6688, 0.4125], ["O", 0.9956, 0.6808, 0.6521], ["P", 0.0797, 0.5785, 0.625], ["N", 0.2883, 0.4801, 0.3814], ["O", 0.3674, 0.3546, 0.7788], ["P", 0.0341, 0.9656, 0.7373], ["P", 0.5643, 0.8698, 0.7289], ["O", 0.6135, 0.8421, 0.4738], ["N", 0.2115, 0.1944, 0.1497], ["N", 0.0954, 0.9726, 0.6142], ["P", 0.919, 0.9841, 0.0868], ["P", 0.4698, 0.1346, 0.394], ["O", 0.908, 0.4279, 0.7805], ["O", 0.5516, 0.6827, 0.0173], ["Dy", 0.5563, 0.5767, 0.1697], ["O", 0.3833, 0.5346, 0.5877], ["O", 0.2322, 0.8722, 0.4773], ["O", 0.6703, 0.9264, 0.2646], ["P", 0.1042, 0.8983, 0.486], ["Dy", 0.9115, 0.2277, 0.7316], ["O", 0.2214, 0.2154, 0.9382], ["Dy", 0.4241, 0.8532, 0.4628], ["P", 0.9546, 0.471, 0.435], ["P", 0.9485, 0.5026, 0.8825], ["O", 0.7538, 0.226, 0.6018], ["O", 0.8218, 0.4884, 0.4288], ["N", 0.1663, 0.6068, 0.5263], ["O", 0.0481, 0.1908, 0.2706], ["P", 0.4911, 0.7352, 0.9113], ["O", 0.1528, 0.5339, 0.7227], ["N", 0.2981, 0.1068, 0.767], ["P", 0.2805, 0.4915, 0.5144], ["N", 0.3021, 0.0209, 0.0278], ["N", 0.8944, 0.0024, 0.715], ["O", 0.3578, 0.5877, 0.2083], ["O", 0.5061, 0.7803, 0.6484], ["Dy", 0.8406, 0.9202, 0.359], ["O", 0.6436, 0.4508, 0.5388], ["O", 0.8487, 0.2145, 0.9027], ["O", 0.3929, 0.6747, 0.4014], ["O", 0.0026, 0.2402, 0.0629], ["O", 0.5873, 0.8143, 0.8477], ["O", 0.0498, 0.0364, 0.1122], ["O", 0.7011, 0.6676, 0.582], ["P", 0.839, 0.4683, 0.0922], ["O", 0.7819, 0.7343, 0.3984], ["O", 0.4598, 0.8746, 0.2856], ["O", 0.9806, 0.1802, 0.5718], ["O", 0.464, 0.64, 0.8232], ["O", 0.1824, 0.669, 0.3188], ["N", 0.0755, 0.0791, 0.8096]]}, "run_times": ["r²SCAN and HSE06 on the channel's crystal in our DFT code (4 atoms): 11 s on 16 vCPUs (Intel Xeon).", "melt, quench and vibrations of the glass with PET-MAD, 6 runs (108 atoms): 1,789 to 2,422 s each on 4 vCPUs (AMD EPYC).", "r²SCAN relaxation of the glass in our DFT code, 5 runs (108 atoms): 237 to 2,821 s each on 16 vCPUs (AMD EPYC, Intel Xeon).", "levels of the glass in our DFT code, once with HSE06 and twice with dielectric-dependent PBE0, 5 runs (108 atoms): 216 to 279 s each on 16 vCPUs (AMD EPYC).", "r²SCAN relaxation of the glass in our DFT code, with no result: 539 s on 16 vCPUs (AMD EPYC).", "melt and quench of the insulator on the channel with PET-MAD, 10 runs (300 atoms): 807 to 5,906 s each on 16 vCPUs (AMD EPYC, Intel Xeon).", "r²SCAN relaxation of the stack in our DFT code, 10 runs (390 atoms): 455 to 2,543 s each on 16 vCPUs (AMD EPYC, Intel Xeon)."]}